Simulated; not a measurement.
{"property": "core-level binding energies and their shifts (XPS)", "surface": "hydroxylated monoclinic HfO₂(-111), with 2.3 terminal OH and 2.3 bridging OH per nm²", "species": "SF6 (sulfur hexafluoride), adsorbed whole. 1 of its F is bonded to 1 Hf of the surface. Within the slab 1 Hf–O bond formed.", "structure_from": "r²SCAN+rVV10 in our DFT code relaxed it, after a search with a learned potential. It's the lowest structure found in which the adsorbate stays whole, and its reactions, which may lead lower, weren't searched for. In that functional it lies at -0.45 eV from the clean slab and the free adsorbate.", "series": ["Core levels after adsorption of fluorinating gases on hydroxylated monoclinic HfO₂(-111), with 2.3 terminal OH and 2.3 bridging OH per nm², changing the gas", "Core levels after adsorption of compounds of S on hydroxylated monoclinic HfO₂(-111), with 2.3 terminal OH and 2.3 bridging OH per nm², changing the ligands", "Core levels after adsorption of the compounds MF6 on hydroxylated monoclinic HfO₂(-111), with 2.3 terminal OH and 2.3 bridging OH per nm², changing the central atom M", "Core levels after adsorption of SF6 on hydroxylated crystalline oxides, changing the oxide", "Core levels after adsorption of SF6 on hydroxylated HfO₂, changing its form and face", "Core levels after adsorption of SF6 on the metals, nitrides and oxides that meet in selective deposition, changing the surface", "Core levels after adsorption of SF6 on monoclinic HfO₂(-111), changing how the surface is ended"], "slab": "The slab was cut from the bulk crystal, with 3 trilayers, of which the lowest is held. Water was split on it, at places that were sought with the learned potential PET-MAD and ranked in r²SCAN+rVV10. Its back has the same ending, which is held too. Here its cell has 12 H, 78 O, 36 Hf, S and 6 F in all, on 1.31 nm², which makes 0.76 of the added species per nm². A terminal OH can lean over to bridge two Hf at almost no change of energy, so an adsorbate can move it. On the like face of ZrO₂ every OH is bridging.", "definition": "A binding energy is the energy that takes one electron out of that atom's core shell, with the other electrons relaxed and the nuclei held, as in the main line of an X-ray photoelectron spectrum (XPS). It counts from the clean face's vacuum level, with the substrate's own lines held where they are on the clean face, as spectra are aligned in practice. A measured spectrum counts from the sample's Fermi level, and so lies several eV lower, so it's the distances between the lines here, the substrate's included, that compare with one. A shift is this line less the other, so that a positive one is a higher binding energy. Its initial-state part is the change in the depth of the shell's Kohn–Sham level without a hole, and its final-state part is the rest, which is negative where the hole is better screened. Satellites, multiplets and vibrations are left out.", "method": "Plane-wave PAW DFT in VASP 6.6.1, in r²SCAN, HSE06 and PBEsol, all on that one structure, with a cutoff of 450 eV, real-space projectors, Gaussian smearing of 0.05 eV, the Γ point, and the Coulomb kernel cut off across the vacuum. The PAW files are H, O, Hf_sv_GW, S_GW and F. Each energy is the difference of two self-consistent total energies, with and without the hole (ΔSCF). The hole is spherical and has no spin, and the rest of the core is frozen. The runs have no spin. The electron leaves the slab. Our own classical correction turns the thin slab, with a hole in every cell, into a thick solid with one hole. It treats the hole as a charge in a layered dielectric (after Komsa and Pasquarello, Phys. Rev. Lett. 110, 095505, 2013), whose permittivity is the slab's own answer to a field in r²SCAN. With a hole the bands' fillings are held, with few or no empty bands, so VASP's warnings of too few bands and of their order are expected. The energy is minimised until a step gains under 3 meV, or for at most 16 steps (twice, if those still gain over 30), in PBEsol from the ground state's orbitals, and then in each other functional from the last one's. That aims at the state which grows out of the ground state, though where the hole pulls an empty level down, electrons can drift into it. Charges are Bader's, from critic2, and count the hole's own. They're only a rough guide to a shift, since a hole makes its atom's basin swell, and the border between two atoms of one element moves easily. So a species' gain of Bader electrons overstates what the hole draws from the slab, most of all where its atom is bonded to the surface. A bond here is a distance within about 0.4 Å of the sum of two covalent radii.", "scale": "The calculation gives only differences, so each functional is made to match one measured line of each element, which no shift depends on: F 1s at 694.31 eV in HF gas (as given by Beach, 1985); S 2p3/2 at 170.2 eV in H2S gas (as given by Jolly, 1980); Hf 4f7/2 at 14.2 eV from the Fermi level in hafnium (as given by the X-Ray Data Booklet), with HSE06 made to match r²SCAN on HfCl4 gas instead; O 1s at 539.9 eV in H2O gas (as given by Ozaki et al., 2016). ", "known_errors": "Our lab check was on OH, water and small molecules on oxides, half of them on TiO₂. r²SCAN missed 14 measured shifts between two lines of one element in one sample by 0.30 eV on average, or 11% of their mean size (HSE06 by 0.31 eV and PBEsol by 0.29 eV), and by 1.1 at most, and had the right sign in 14 of the 14 of 0.2 eV or more. It missed 4 distances between lines of unlike elements by 0.34 eV on average, or 0.16% (HSE06 by 0.26 eV and PBEsol by 0.53 eV), and by 0.5 at most. That met our own marks. It had no case like this one, with such a species on this sort of substrate, so these values' errors may be larger. A transition metal's own line in a compound is less sure: r²SCAN missed 6 measured shifts of Ti, Cr, Fe and Co between gases by 0.45 eV on average, or 18% (HSE06 by 0.30 eV). The scale of Hf is set in a metallic crystal, and carries over to other materials less well. On such scales r²SCAN's binding energies of gases were off from measurements by -0.1 to +0.1 eV for Sn, -1.2 to -0.3 eV for Ti, -1.1 to -0.3 eV for Cr, +0.3 to +0.4 eV for Fe and +0.2 to +0.9 eV for Co (at most 0.3%), and no other element was tested. A distance between such a line and another element's has that error too, and shifts between like compounds should be surer. On the molecules by which we chose the PAW files, r²SCAN's shifts differed on average from those of all-electron PySCF, whose whole core relaxes, by 0.03 eV for F (3%; 8 molecules; 0.01 eV in the final-state part alone), 0.29 eV for S (6%; 6 molecules; 0.05 eV in the final-state part alone), 0.04 eV for Hf (2%; 3 molecules; 0.25 eV in the final-state part alone) and 0.03 eV for O (2%; 8 molecules; 0.05 eV in the final-state part alone). In tests on a few insulators and semiconductors, a line moved by 0.03 eV on average and 0.16 at most with the holes twice as far apart, at the same coverage (21 holes, in PBEsol); by 0.03 eV on average and 0.10 at most with a thicker slab (9 holes, in PBEsol); by 0.01 eV on average and 0.08 at most with a finer k-mesh (15 holes, in PBEsol); by 0.03 eV on average and 0.13 at most with a cutoff of 600 eV and exact projectors (9 holes, in r²SCAN). Between our thin slabs of one compound, the distance of the substrate's own lines from each other varies by up to about 0.4 eV (0.7 in SrTiO₃). No shift of a surface species from a free molecule was checked against measurements, and such a one also has the error of the face's vacuum level. The lines are for this coverage, and include the field of the species in the other cells. In three PBEsol tests outside metals, a quarter of the coverage moved a line by 0.14 to 0.37 eV, or 14 to 27% of the species' change to the vacuum level. A line also depends on its structure: bonds 0.02 Å shorter moved one molecule's Hf 4f by 0.22 eV.", "substrate": {"about": "Its own lines are of a hole on one atom near the clean slab's middle, which is only 5 Å under its outermost atoms, moved by their initial-state shifts to the mean of that element's atoms there.", "binding_energy_eV": {"Hf 4f7/2": {"r²SCAN": 21.33, "HSE06": 21.31, "PBEsol": 20.97}, "O 1s": {"r²SCAN": 535.2, "HSE06": 535.2, "PBEsol": 535.35}}, "standard_deviation_of_those_atoms'_levels_in_r²SCAN_eV": {"Hf": 0.05, "O": 0.21}, "electronic_permittivity_in_the_slab's_middle_in_r²SCAN": 4.5, "change_of_the_vacuum_level_from_the_clean_face's_in_r²SCAN_eV": -0.34}, "lines": [{"line": "F 1s", "atom": "F1", "which_is": "F in SF6, bonded to S, and to Hf of the surface", "atoms_like_it_with_itself": 1, "bond_lengths_ang": {"S": [1.6], "surface Hf": [2.59]}, "height_over_the_clean_face's_outermost_heavy_atom_ang": 0.6, "doubt": "Its energy was slow to settle, probably as electrons drifted into a level that the hole pulls down. So every functional's value may include some or all of that transfer, and a measured line may be split, or lie higher. ", "binding_energy_eV": {"r²SCAN": 693.84, "HSE06": 693.87, "PBEsol": 693.64}, "shifts": [{"from": "free SF6's F bonded to S", "eV": {"r²SCAN": -1.04, "HSE06": -1.01, "PBEsol": -1.15}, "initial-state_part_in_r²SCAN_eV": 0.53, "final-state_part_in_r²SCAN_eV": -1.57}], "in_r²SCAN": {"bader_charge_without_and_with_the_hole_e": [-0.69, 0.02], "species'_gain_of_bader_electrons_with_the_hole": 0.09, "correction_for_the_hole's_images_already_included_eV": 2.74}}, {"line": "S 2p3/2", "atom": "S2", "which_is": "S in SF6, bonded to 6 F", "atoms_like_it_with_itself": 1, "bond_lengths_ang": {"F": [1.56, 1.57, 1.57, 1.57, 1.57, 1.6]}, "height_over_the_clean_face's_outermost_heavy_atom_ang": 1.9, "binding_energy_eV": {"r²SCAN": null, "HSE06": null, "PBEsol": null}}, {"line": "F 1s", "atom": "F3", "which_is": "F in SF6, bonded to S", "atoms_like_it_with_itself": 5, "bond_lengths_ang": {"S": [1.57]}, "height_over_the_clean_face's_outermost_heavy_atom_ang": 2.8, "doubt": "Its energy was slow to settle, probably as electrons drifted into a level that the hole pulls down. So every functional's value may include some or all of that transfer, and a measured line may be split, or lie higher. ", "binding_energy_eV": {"r²SCAN": 693.97, "HSE06": 694.14, "PBEsol": 693.87}, "shifts": [{"from": "free SF6's F bonded to S", "eV": {"r²SCAN": -0.91, "HSE06": -0.75, "PBEsol": -0.93}, "initial-state_part_in_r²SCAN_eV": 0.38, "final-state_part_in_r²SCAN_eV": -1.29}], "in_r²SCAN": {"bader_charge_without_and_with_the_hole_e": [-0.67, 0.05], "species'_gain_of_bader_electrons_with_the_hole": 0.24, "range_of_the_like_atoms'_initial-state_shifts_from_this_one_eV": [-0.04, 0.05], "correction_for_the_hole's_images_already_included_eV": 2.86}}, {"line": "Hf 4f7/2", "atom": "Hf4", "which_is": "surface Hf bonded to 6 O, and to F of the species", "atoms_like_it_with_itself": 1, "bond_lengths_ang": {"O": [1.97, 2.04, 2.12, 2.12, 2.13, 2.28], "species F": [2.59]}, "height_over_the_clean_face's_outermost_heavy_atom_ang": -1.9, "binding_energy_eV": {"r²SCAN": 21.24, "HSE06": 21.23, "PBEsol": 20.9}, "shifts": [{"from": "the substrate's own line", "eV": {"r²SCAN": -0.09, "HSE06": -0.08, "PBEsol": -0.07}, "initial-state_part_in_r²SCAN_eV": -0.19, "final-state_part_in_r²SCAN_eV": 0.1}], "in_r²SCAN": {"bader_charge_without_and_with_the_hole_e": [2.63, 2.78], "correction_for_the_hole's_images_already_included_eV": 2.26}}, {"line": "O 1s", "atom": "O5", "which_is": "surface O bonded to H and 2 Hf", "atoms_like_it_with_itself": 1, "bond_lengths_ang": {"H": [0.96], "Hf": [2.19, 2.29]}, "height_over_the_clean_face's_outermost_heavy_atom_ang": -0.3, "binding_energy_eV": {"r²SCAN": 536.31, "HSE06": 536.3, "PBEsol": 536.34}, "shifts": [{"from": "the substrate's own line", "eV": {"r²SCAN": 1.11, "HSE06": 1.11, "PBEsol": 1.0}, "initial-state_part_in_r²SCAN_eV": 0.15, "final-state_part_in_r²SCAN_eV": 0.96}], "in_r²SCAN": {"bader_charge_without_and_with_the_hole_e": [-1.34, -0.83], "correction_for_the_hole's_images_already_included_eV": 2.42}}, {"line": "Hf 4f7/2", "atom": "Hf6", "which_is": "surface Hf bonded to 7 O", "atoms_like_it_with_itself": 1, "bond_lengths_ang": {"O": "2.10 to 2.29"}, "height_over_the_clean_face's_outermost_heavy_atom_ang": -1.5, "binding_energy_eV": {"r²SCAN": 21.64, "HSE06": 21.65, "PBEsol": 21.27}, "shifts": [{"from": "the substrate's own line", "eV": {"r²SCAN": 0.32, "HSE06": 0.34, "PBEsol": 0.3}, "initial-state_part_in_r²SCAN_eV": 0.18, "final-state_part_in_r²SCAN_eV": 0.14}], "in_r²SCAN": {"bader_charge_without_and_with_the_hole_e": [2.68, 2.82], "correction_for_the_hole's_images_already_included_eV": 2.29}}], "agreement_of_the_functionals": {"shifts_whose_sign_they_agree_on": 4, "shifts_whose_sign_they_disagree_on": 0, "other_shifts_within_0.1_eV_of_zero_in_one_or_more": 1, "their_mean_span": "0.10 eV, or 14% of the shifts' mean size"}, "clean_face's_top_atoms'_binding_energies_in_r²SCAN_eV": ["O bonded to H and Hf, 0.0 Å deep: 535.96", "Hf bonded to 7 O, 1.9 Å deep: 21.28", "Hf bonded to 7 O, 2.2 Å deep: 21.59", "O bonded to H and 2 Hf, 0.6 Å deep: 536.22", "O bonded to 3 Hf, 1.3 Å deep: 534.75", "O bonded to 3 Hf, 1.2 Å deep: 535.15", "Hf bonded to 6 O, 1.9 Å deep: 21.52", "O bonded to 4 Hf, 2.8 Å deep: 535.51", "O bonded to 3 Hf, 2.0 Å deep: 534.75", "O bonded to 3 Hf, 1.7 Å deep: 535.11", "O bonded to 3 Hf, 3.2 Å deep: 535.19"], "structure": {"about": "In Å, with z along the outward normal. The atoms with lines are numbered, and the rest of the species and the slab's nearest atoms follow.", "cell_ang": [[11.87, 0.0, 0.0], [-4.945, 11.033, 0.0], [0.0, 0.0, 24.0]], "atoms": ["F1 0.00 0.00 0.00", "S2 -0.92 0.23 1.29", "F3 0.33 -0.06 2.20", "Hf4 -0.45 -0.09 -2.55", "O5 -1.93 3.49 -0.92", "Hf6 -0.06 3.91 -2.17", "F -1.82 0.45 2.57", "F -1.27 -1.30 1.30", "F -2.16 0.50 0.36", "F -0.56 1.75 1.26", "H -2.36 4.25 -0.50", "O -0.42 -0.29 -4.51", "O -0.84 1.88 -2.22", "O 1.03 3.03 -3.74", "O 1.28 5.50 -2.53", "O -1.68 4.04 -3.52", "O 0.68 -1.89 -2.59", "O 1.58 0.51 -2.38", "O -1.69 -1.65 -1.79", "O 1.70 3.12 -1.21", "Hf -2.86 2.46 -2.61", "O -1.04 5.88 -1.79", "O -2.57 0.38 -3.23", "H 2.22 3.86 -0.80", "O -4.05 4.25 -2.53", "O -4.58 -0.67 -1.21", "O 2.39 -1.93 -0.63", "Hf -2.79 5.83 -2.90", "Hf 2.66 -1.31 -2.55", "Hf -2.19 0.54 -5.34", "Hf -3.45 -1.57 -2.87", "Hf 2.75 2.13 -2.84", "Hf -0.60 -3.48 -2.32", "Hf 0.21 7.33 -2.57"]}, "run_times": ["the ground state of a slab in VASP, in PBEsol and then r²SCAN and then HSE06, with its answer to a field (133 atoms): 3,407 s on 16 vCPUs (AMD EPYC).", "a core hole of a slab in VASP, in PBEsol and then r²SCAN and then HSE06, 6 runs (133 atoms): 1,566 to 3,503 s each on 16 vCPUs (AMD EPYC, Intel Xeon)."]}